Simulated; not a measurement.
{"material": "amorphous Sb₂₅Te₇₅", "family": "selector and phase-change alloys", "design": {"base": "Te", "second": "Sb", "second_percent": 25, "third": null, "third_percent": 0, "fourth": null, "fourth_percent": 0}, "nominal_atomic_percent": {"Sb": 25.0, "Te": 75.0}, "method": "One cell of this glass, which learned potentials quenched from the melt and DFT then relaxed. One cell's values scatter about the glass's. The melts were cooled under a load, which was chosen to bring six trial glasses near their measured densities. So fast a quench leaves more disorder than a real glass has, and the composition may really crystallise or unmix. VASP then calculated the cells in r²SCAN+rVV10 at one k-point, without spin. A cell counts as relaxed if no force is over 0.15 eV/Å. A learned potential proposes how the ions follow a strain or a field, and directions in which it slides are pinned. That can leave one cell's modulus a fifth too high. The moduli are Voigt's averages, an upper bound. Neighbours are counted within 0.4 Å of the sum of their covalent radii but not across four-membered rings, and their means are over the atoms. The mean bond length averages each kind of bond's median. The formation energy is from the elements' crystals and molecules, whose runs had their own cutoff and k-meshes, with no correction. The electrons' responses are plain r²SCAN's. The spectrum is of independent electrons on a finer mesh, with the empty bands raised by HSE06's shift. Tauc's line is fitted where α is 100,000 to 400,000 per cm. The index is at 1550 nm, from that spectrum alone. The index leaves out the defects' absorption, below the Tauc gap or under 0.25 eV in r²SCAN. A nearly gapless cell's index can be a fifth from the others'.", "check_against_measurements": {"summary": "Against measurements on chalcogenide films and glasses, this method's mean error, and its root-mean-square error in a change, were: density 3% low and 4% (32 cases, and 1 with no value); Young's modulus 14% low and 20% (32 cases); index 7% high and 11% (18 cases); dielectric constant κ 4% high and 24% (8 cases, and 2 with no value); Tauc gap 22% low and 29% (27 cases). Over amorphous materials of all sorts, they were 1% high and 2% for 50 bond lengths, and 1% high and 13% for 53 coordination numbers. Between like materials the Tauc gap did no better than predicting no change. There were too few cases to judge dielectric constant κ. No formation energy or thermal conductivity was compared.", "properties": {"density": {"bar": "met", "least_change_taken_as_resolved": "10%"}, "Young's modulus": {"bar": "missed, with an error in a change of 20%, against a bar of 13% and 44% for predicting no change", "least_change_taken_as_resolved": "22%"}, "refractive index": {"bar": "missed, with an error in a change of 11%, against a bar of 3.5% and 22% for predicting no change", "least_change_taken_as_resolved": "13%"}, "mean bond length": {"bar": "missed, with an error in a change of 2.7% among films, against a bar of 2% and 22% for predicting no change", "least_change_taken_as_resolved": "4%"}, "mean coordination number": {"bar": "missed, with an error in a change of 13% (15% among films), against a bar of 10% and 69% for predicting no change", "least_change_taken_as_resolved": "17%"}}, "failed": {"Tauc gap, between like materials": "an error in a change of 29%, against a bar of 9% and 24% for predicting no change"}}, "atoms_in_the_cell": {"Sb": 24, "Te": 73}, "density_g_per_cm3": 5.873, "youngs_modulus_gpa": 20.361, "mean_coordination": 2.309, "mean_bond_length_angstrom": 2.869, "formation_energy_ev_per_atom": 0.05, "bulk_modulus_gpa": 17.662, "shear_modulus_gpa": 7.784, "failures": [], "structure_from_the_learned_potential": {"cubic_cell_side_angstrom": 14.876, "positions_angstrom": {"Sb": [[0.879, 8.04, 0.742], [1.365, 5.664, 4.158], [13.747, 3.331, 14.138], [4.747, 13.996, 12.659], [4.278, 0.281, 8.519], [11.269, 5.521, 11.549], [4.858, 7.006, 2.881], [2.016, 10.852, 12.501], [11.626, 6.976, 1.254], [5.711, 6.323, 7.603], [2.705, 2.174, 11.385], [10.568, 11.828, 9.983], [10.854, 9.4, 5.627], [1.81, 7.413, 8.71], [8.928, 12.986, 5.555], [10.073, 1.647, 5.835], [9.453, 3.439, 14.761], [7.494, 2.102, 3.449], [8.592, 12.712, 0.718], [4.755, 13.448, 3.518], [0.474, 14.374, 12.943], [6.427, 13.232, 8.252], [3.141, 1.627, 4.137], [12.948, 13.679, 5.487]], "Te": [[12.474, 13.634, 11.302], [8.98, 1.617, 10.493], [2.63, 11.446, 7.778], [10.094, 7.217, 7.617], [5.143, 11.337, 6.617], [10.084, 9.411, 11.44], [2.439, 8.136, 13.279], [4.428, 11.732, 14.413], [14.451, 12.392, 9.214], [11.839, 3.868, 1.414], [7.903, 10.797, 13.548], [8.829, 6.067, 13.81], [7.421, 7.855, 9.298], [6.15, 1.62, 10.608], [0.754, 5.18, 7.308], [3.422, 9.417, 2.314], [11.91, 0.997, 3.741], [14.261, 10.598, 3.427], [5.496, 7.784, 11.397], [14.522, 3.393, 3.93], [12.414, 4.927, 5.856], [7.429, 2.969, 7.484], [13.418, 4.79, 9.796], [3.738, 7.792, 6.228], [1.815, 9.843, 4.578], [5.17, 1.022, 2.052], [8.728, 10.618, 7.088], [0.135, 11.431, 14.684], [2.823, 3.227, 8.488], [10.148, 4.317, 4.256], [6.632, 8.434, 4.738], [5.807, 1.009, 6.126], [14.742, 9.955, 10.62], [10.647, 14.157, 7.533], [12.795, 10.257, 13.357], [9.228, 7.888, 3.811], [9.475, 0.662, 1.925], [10.894, 11.941, 3.844], [11.455, 2.84, 12.477], [2.243, 13.98, 6.444], [11.877, 8.391, 9.421], [11.185, 14.461, 13.758], [7.831, 5.11, 5.788], [14.801, 1.815, 11.312], [8.693, 13.373, 11.388], [4.161, 5.395, 9.814], [3.804, 4.263, 4.768], [0.35, 6.421, 11.138], [3.957, 9.871, 10.203], [2.798, 0.827, 14.116], [5.793, 7.943, 0.375], [6.248, 11.745, 10.679], [1.178, 1.924, 2.093], [6.992, 4.47, 12.387], [11.487, 9.979, 0.926], [13.53, 6.61, 14.063], [6.829, 11.75, 2.783], [12.098, 2.615, 7.536], [7.359, 0.127, 14.559], [13.49, 0.468, 0.213], [14.806, 0.487, 7.211], [4.995, 3.94, 14.325], [2.608, 13.589, 10.782], [7.536, 4.459, 1.961], [2.711, 12.835, 1.517], [13.744, 11.109, 6.766], [2.111, 5.583, 1.376], [2.743, 4.656, 12.772], [13.109, 7.325, 3.648], [9.138, 4.454, 9.864], [14.364, 7.891, 7.086], [8.361, 9.13, 0.859], [14.833, 13.329, 3.245]]}}, "structure_relaxed_by_dft": {"cubic_cell_side_angstrom": 15.125, "positions_angstrom": {"Sb": [[1.1, 8.666, 1.119], [1.567, 5.701, 4.174], [13.977, 3.025, 14.165], [5.052, 14.151, 12.735], [4.419, 0.392, 8.64], [11.495, 5.281, 11.673], [4.681, 7.619, 3.081], [1.999, 10.928, 12.69], [11.425, 7.613, 1.61], [5.77, 6.41, 7.586], [2.803, 2.401, 11.551], [10.82, 11.931, 10.277], [10.767, 9.256, 5.949], [1.766, 7.378, 8.959], [8.995, 12.988, 5.756], [10.308, 1.615, 5.944], [9.686, 3.71, 15.059], [7.827, 2.303, 3.467], [8.69, 13.098, 0.656], [4.859, 13.89, 3.335], [0.878, 14.565, 12.992], [6.492, 13.498, 8.467], [3.389, 1.848, 4.035], [13.222, 13.791, 5.561]], "Te": [[12.928, 13.409, 11.705], [9.151, 1.407, 10.655], [2.574, 11.751, 7.66], [10.212, 7.103, 7.89], [5.172, 11.839, 6.601], [10.196, 9.524, 11.698], [2.328, 8.317, 13.72], [4.474, 11.982, 14.615], [14.936, 12.503, 9.263], [12.195, 4.436, 1.158], [8.085, 11.058, 13.825], [8.96, 6.163, 13.73], [7.412, 7.731, 9.522], [6.356, 1.578, 10.759], [0.789, 5.214, 7.407], [3.213, 10.032, 2.638], [12.022, 0.964, 3.663], [14.34, 10.456, 3.577], [5.392, 7.807, 11.508], [15.056, 3.359, 3.886], [12.676, 4.952, 5.793], [7.634, 3.112, 7.512], [13.716, 4.65, 9.95], [3.831, 8.288, 6.829], [1.269, 9.224, 5.018], [5.485, 1.28, 2.036], [8.8, 10.73, 7.462], [0.102, 11.533, 14.985], [2.801, 3.298, 8.272], [10.469, 4.48, 4.129], [6.502, 8.941, 5.005], [6.017, 1.133, 6.256], [0.016, 10.031, 10.677], [10.635, 14.428, 7.579], [13.103, 10.071, 13.864], [8.97, 7.983, 4.065], [9.779, 0.837, 1.896], [11.044, 11.991, 4.114], [11.593, 2.566, 12.716], [2.457, 14.295, 6.512], [11.882, 8.178, 9.858], [11.604, 14.396, 14.062], [8.231, 5.279, 5.751], [0.009, 1.726, 11.509], [8.861, 13.479, 11.578], [4.18, 5.351, 9.74], [4.149, 4.521, 4.48], [0.089, 6.467, 11.427], [4.024, 10.031, 10.465], [3.118, 0.947, 14.088], [6.034, 7.623, 0.591], [6.307, 11.847, 10.844], [1.536, 2.206, 1.901], [7.121, 4.446, 12.479], [11.585, 10.519, 1.13], [13.299, 7.227, 14.607], [6.817, 12.059, 2.608], [12.398, 2.627, 7.482], [7.408, 0.131, 14.588], [13.809, 0.399, 0.238], [0.045, 0.345, 7.23], [5.018, 4.092, 14.388], [2.714, 13.749, 10.84], [7.703, 4.621, 1.904], [2.863, 13.373, 1.248], [13.228, 11.407, 7.312], [2.256, 6.027, 1.409], [2.696, 4.821, 12.963], [13.035, 7.573, 3.921], [9.386, 4.229, 10.02], [14.678, 8.233, 7.172], [8.259, 9.26, 0.847], [0.11, 13.151, 3.629]]}}, "run_times": ["melt and quench on a learned NEP in LAMMPS, and an anneal on PET-MAD-S 1.6, 6 runs (97 to 103 atoms): 629 to 1,347 s each on 4 vCPUs (AMD EPYC, Intel Xeon).", "r²SCAN+rVV10 relaxation in VASP, 6 runs (97 to 103 atoms): 1,426 to 3,064 s each on 16 vCPUs (AMD EPYC, Intel Xeon).", "a step, with no result, 4 runs: 77 to 140 s each on 16 vCPUs (AMD EPYC, Intel Xeon).", "r²SCAN+rVV10 elastic constants in VASP, 6 runs (97 to 103 atoms): 945 to 2,142 s each on 16 vCPUs (AMD EPYC, Intel Xeon).", "HSE06 levels in VASP, 4 runs (97 to 103 atoms): 137 to 245 s each on 16 vCPUs (AMD EPYC, Intel Xeon).", "r²SCAN optical spectrum in VASP, 4 runs (97 to 103 atoms): 428 to 516 s each on 16 vCPUs (Intel Xeon)."]}